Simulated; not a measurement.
{"formula": "Rb2CuFeSe4", "space_group": "Fddd", "property": "electric field gradients and quadrupole couplings", "method": {"name": "r²SCAN+rVV10", "program": "dft", "known_error": "In our tests on 74 crystals, none a known magnet or with a U, 83 quadrupole couplings lay typically 10% from the measured ones, but small ones can be far off, and in four salts with nearly degenerate d orbitals Fe's Mössbauer splittings were mostly 1.6 to 3 times too large."}, "notes": ["The gradients are for atoms at rest. Vzz is the tensor's principal value of largest size. A coupling is the size of eQVzz/h, for the isotope's tabulated quadrupole moment Q (Stone, IAEA, INDC(NDS)-0833, 2021).", "The gradients are those of the magnetic state, whose order, uneven filling of the orbitals or slight distortion can give a site a gradient or an asymmetry that the structure's symmetry forbids. Where it makes a site's atoms differ, the largest is given. An NQR line leaves out the hyperfine field of that order, which would split it.", "The remaining notes are on the crystal's structure and ground state.", "Without a U, r²SCAN+rVV10 can turn an insulating sulfide or selenide with moments into a metal, as r²SCAN did GaV₄S₈ in our tests, though most such metals had no gap in HSE06 either.", "r²SCAN+rVV10 can give a metal moments that are too large, or that the real one lacks, and can choose the wrong order."], "caution": "Some of these results are doubtful; see the notes after them.", "structure": {"origin_choice": 2, "cell": {"a": 5.694, "b": 13.43, "c": 22.968}, "sites": [["Rb", "16g", 0.125, 0.125, 0.4415], ["Cu", "8a", 0.125, 0.125, 0.125], ["Fe", "8b", 0.125, 0.125, 0.625], ["Se", "32h", 0.1149, 0.2785, 0.9336]], "relaxed_in": "r²SCAN+rVV10", "starting_structure": "a calculated one from the Alexandria database"}, "values": {"sites": {"Rb": {"Vzz_1e21_V_per_m2": 1.35, "asymmetry": 0.54, "isotope": "87Rb", "quadrupole_coupling_size_MHz": 4.36, "highest_NQR_line_MHz": 2.28}, "Cu": {"Vzz_1e21_V_per_m2": 0.49, "asymmetry": 0.47, "Vzz_axis": "along c", "isotope": "63Cu", "quadrupole_coupling_size_MHz": 2.58, "highest_NQR_line_MHz": 1.34}, "Fe": {"Vzz_1e21_V_per_m2": -0.24, "asymmetry": 0.24}, "Se": {"Vzz_1e21_V_per_m2": -17.0, "asymmetry": 0.92}}}, "ground_state": {"method": "r²SCAN+rVV10", "program": "dft", "energy_above_hull_meV_per_atom": 71, "magnetic_order": "ferromagnetic"}, "notes_on_the_results": {"notes": ["At Cu, a coarser mesh of k-points changes the gradient by 6%.", "By Löwdin's projections, Cu's d orbitals hold 9.65 electrons, and dxy + dx²−y² − (dxz + dyz)/2 − dz² is +0.01, with z along the axis of Vzz. These counts move charge from anions to cations, so they compare only between sites with like neighbours, and to about 0.03 electron. A positive imbalance makes Vzz more positive, but uneven p orbitals, which aren't counted, often outweigh it.", "At Rb, Fe and Se, a coarser mesh of k-points may change the gradient by up to a quarter, or by 0.04 × 10²¹ V/m² where it is small.", "Where the asymmetry is near 1, Vzz's sign and axis say little."]}, "run_times": {"this_property": ["r²SCAN+rVV10 single point with electric field gradients, 2 runs (16 atoms, spin-polarised): 2.4 min (225 k-points) and 2.7 min (540 k-points) on 16 vCPUs (Intel Xeon).", "r²SCAN+rVV10 single point (16 atoms, 225 k-points, spin-polarised): 1.7 min on 16 vCPUs (Intel Xeon).", "Together these used 1.8 vCPU-hours."]}}